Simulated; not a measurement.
{"formula": "LaUPu2O8", "space_group": "Pmmm", "property": "relaxed structure and formation energy", "method": {"name": "r²SCAN+U (U = 1 eV on uranium and 1 eV on Pu)", "program": "dft", "known_error": "On 18 oxides and halides of Np and Pu in our tests, each left out of the fit of its elements' energies, it missed measured formation enthalpies by 0.04 eV per atom on average, but, partly against estimated enthalpies, it put some halides 0.05 to 0.27 too low."}, "notes": ["A learned potential took the relaxation's first steps, and DFT finished it. No distortion of lower symmetry was looked for, except any that an order of spins or orbitals brings, so the crystal may be unstable against one.", "The values with spin–orbit coupling rest on a further run, with no atom moved and the spins started along c. All the others leave it out.", "The hull is built from a list of measured and predicted phases of these elements, in the same method. Most of those were relaxed by a learned potential and then loosely by DFT, which in a few left the potential's cell as it was.", "The energies of the metals with a U, and of O₂, F₂ and Cl₂, each have a shift that is fitted to measured formation enthalpies.", "The density takes Pu's mass number as 244.", "A label such as O1 counts that element's sites, in the structure's order.", "Our list of phases has no other structure of this formula, so none was compared.", "The moments on uranium and plutonium are the spins alone, without the orbital moment, which opposes the spin and is usually as large or larger. The real moments on uranium and plutonium, and their order, may be quite different, or they may vanish.", "Uranium and plutonium have no stable isotopes, so this crystal is radioactive.", "Its gap is called direct or indirect in the zone of the magnetic cell, which is twice as large as the crystal's primitive cell and folds its bands.", "The formation energy isn't corrected for spin–orbit coupling.", "In our tests on UO₂, CeO₂ and CeF₃, the gap in r²SCAN+U was about 1 to 3 eV too narrow (against the measured gaps in Chen and Kaltsoyannis, J. Phys. Chem. C 126, 11426, 2022; Lukens et al., Chemical Science, 2023; and Itoh et al., Journal of Luminescence, 2009).", "r²SCAN+U can choose the wrong magnetic order, or give one to a crystal that really has none."], "caution": "Some of these results are doubtful; see the notes after them.", "structure": {"cell": {"a": 3.972, "b": 5.443, "c": 7.555}, "sites": [["La", "1a", 0, 0, 0], ["U", "1c", 0, 0, 0.5], ["Pu", "2t", 0.5, 0.5, 0.2524], ["O", "2o", 0.5, 0.2676, 0], ["O", "2p", 0.5, 0.2411, 0.5], ["O", "4u", 0, 0.2521, 0.2728]], "relaxed_in": "r²SCAN+U (U = 1 eV on uranium and 1 eV on Pu)", "before_relaxation": {"source": "a calculated one from the Alexandria database", "space_group": "Pmmm", "cell": {"a": 3.936, "b": 5.459, "c": 7.577}, "sites": [["La", "1a", 0, 0, 0], ["U", "1c", 0, 0, 0.5], ["Pu", "2t", 0.5, 0.5, 0.2515], ["O", "2o", 0.5, 0.2665, 0], ["O", "2p", 0.5, 0.2377, 0.5], ["O", "4u", 0, 0.2493, 0.2744]]}}, "values": {"formation_energy_eV_per_atom": -3.656, "energy_above_hull_meV_per_atom": 29, "band_gap_eV": 1.06, "gap_is_direct": false, "least_direct_gap_eV": 1.16, "density_g_per_cm3": 10.1, "volume_Å3_per_atom": 13.61, "magnetic_order": "antiferromagnetic", "kind_of_order_is_decided_in_this_method": true, "net_moment_μB_per_formula_unit": 0.0, "band_gap_with_spin_orbit_eV": 1.05, "dimensions_of_bonding": 3, "is_polar": false, "nearest_neighbours_Å": {"U–O": 2.2, "Pu–O": 2.29, "La–O": 2.46}, "neighbours": {"La": "8 O (4 at 2.46 and 4 at 2.48 Å) [LaO₈ cube]", "U": "8 O (4 at 2.20 and 4 at 2.38 Å) [UO₈ cube]", "Pu": "8 O (2 at 2.29, 2 at 2.34 and 4 at 2.41 Å) [PuO₈ cube]", "O1": "2 Pu at 2.29 Å and 2 La at 2.46 Å", "O2": "2 Pu at 2.34 Å and 2 U at 2.38 Å", "O3": "1 U at 2.20 Å, 2 Pu at 2.41 Å and 1 La at 2.48 Å"}, "shortest_distances_of_other_pairs_Å": {"Pu–Pu": 3.74, "La–U": 3.78, "U–Pu": 3.85, "La–Pu": 3.87, "La–La": 3.97, "U–U": 3.97}, "lowest_mixture_of_other_formulas": [{"formula": "PuO2", "space_group": "Fm-3m", "share_of_atoms": 0.5, "formation_energy_eV_per_atom": -3.613, "structure_is_from": "the Materials Project"}, {"formula": "LaUO4", "space_group": "R-3m", "share_of_atoms": 0.5, "formation_energy_eV_per_atom": -3.758, "structure_is_from": "the Materials Project"}], "energy_above_that_mixture_meV_per_atom": 29}, "notes_on_the_results": {"notes": ["Through its 8 O, La shares edges with 2 La, 2 U and 8 Pu. Through its 8 O, U shares edges with 2 La, 2 U and 8 Pu. Through its 8 O, Pu shares edges with 4 La, 4 U and 4 Pu.", "The formation energy is relative to double hcp La, uranium's fitted energy, Pu's fitted energy and O₂'s fitted energy.", "An order of the f orbitals shifts atoms by up to 0.02 Å, which is averaged out in the structure that is given. Before that averaging, Pu has 8 O at 2.29 to 2.42 Å.", "Occupations of the f shells' natural orbitals, out of 1 for each spin, with U = 1 eV on Pu and 1 eV on uranium: U, majority 0.98, 0.25, 0.22, 0.10 × 2, 0.09, 0.07 and minority 0.20, 0.15, 0.10 × 2, 0.08, 0.07, 0.05; Pu, majority 0.99 × 4, 0.21, 0.10, 0.08 and minority 0.15, 0.07, 0.06, 0.05, 0.04 × 2, 0.03. These 5f orbitals are found without spin–orbit coupling, which would mix them, so the real states are combinations of them.", "The electrons with a U may settle in several states, and this is the lowest that a search found in this cell. The orbitals with a U have less symmetry than the starting structure, and the atoms were free to follow."]}, "run_times": {"relaxation_and_ground_state": ["The learned potential PET-OMat, first guess at the structure, which DFT may not use (12 atoms): 7 s on 4 vCPUs (Intel Xeon).", "r²SCAN+U single point, 12 runs (spin-polarised): from 62 s to 8.3 min (both of those: 12 atoms, 60 k-points) on 4 vCPUs (Intel Xeon), summing to 38 min.", "r²SCAN+U single point, 19 runs (spin-polarised): from 64 s (24 atoms, 60 k-points, light settings) to 3.1 min (12 atoms, 256 k-points) on 16 vCPUs (Intel Xeon), summing to 35 min.", "r²SCAN+U search for the lowest filling of the orbitals, 3 runs (spin-polarised, light settings): from 59 s (24 atoms, 9 k-points) to 8.1 min (12 atoms, 18 k-points) on 4 vCPUs (Intel Xeon), summing to 15 min.", "r²SCAN+U relaxation, 8 runs (spin-polarised): from 3.1 min (12 atoms, 240 k-points, 2 steps) to 14 min (24 atoms, 128 k-points, 5 steps) on 16 vCPUs (Intel Xeon), summing to 62 min.", "r²SCAN+U single point with band energies, 4 runs (24 atoms, spin-polarised): from 65 s (3×3×3 k-mesh, bands at 12 k-points) to 3.5 min (128 k-points, bands at 76 k-points) on 16 vCPUs (Intel Xeon), summing to 10 min.", "r²SCAN+U+SOC single point with band energies (24 atoms, 3×3×3 k-mesh, bands at 12 k-points): 2.6 min on 16 vCPUs (AMD EPYC).", "Together these used 33 vCPU-hours."]}}